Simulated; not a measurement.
{"formula": "K3AlF6", "space_group": "I4/m", "property": "relaxed structure and ground state", "method": {"name": "revPBE", "program": "dft", "in_general": "The crystal is relaxed with density functional theory in a plane-wave PAW code, using revPBE, a GGA functional, with spin. DFT starts from a learned potential's guess (PET-MAD or PET-OMat) where that lies near the starting structure, and from the starting structure too where the guess goes far. A few collinear magnetic orders are tried wherever a moment survives, and the relaxation keeps the starting symmetry unless such an order lowers it. All this is at 0 K, for perfectly ordered crystals, without zero-point energy, spin–orbit coupling, a Hubbard U or long-range dispersion forces.", "caveats": ["This is β-K₃AlF₆, which is stable only when hot. The form at room temperature is a far larger superstructure, with other rotations of the AlF₆ octahedra."]}, "values": {"volume_Å3_per_atom": 17.14, "density_g_per_cm3": 2.5, "formation_energy_eV_per_atom": -3.051, "band_gap_eV": 6.31, "least_direct_gap_eV": 6.31, "magnetic_order": "none"}, "structure": {"cell": {"a": 13.872, "c": 8.905}, "sites": [["K", "2a", 0, 0, 0], ["K", "4d", 0, 0.5, 0.25], ["K", "8h", 0.2331, 0.4105, 0], ["K", "16i", 0.1022, 0.2158, 0.2289], ["Al", "2b", 0, 0, 0.5], ["Al", "8h", 0.0948, 0.6986, 0], ["F", "4e", 0, 0, 0.2936], ["F", "8h", 0.0287, 0.3548, 0], ["F", "8h", 0.0384, 0.8189, 0], ["F", "8h", 0.1481, 0.5781, 0], ["F", "8h", 0.2168, 0.7559, 0], ["F", "8h", 0.381, 0.5642, 0], ["F", "16i", 0.0956, 0.7001, 0.2095]], "relaxed_in": "revPBE", "starting_structure": "a calculated one from the Materials Project", "before_relaxation": {"space_group": "I4/m", "cell": {"a": 13.239, "c": 8.56}, "sites": [["K", "2a", 0, 0, 0], ["K", "4d", 0, 0.5, 0.25], ["K", "8h", 0.2368, 0.412, 0], ["K", "16i", 0.1064, 0.2148, 0.226], ["Al", "2b", 0, 0, 0.5], ["Al", "8h", 0.0927, 0.6957, 0], ["F", "4e", 0, 0, 0.2902], ["F", "8h", 0.0385, 0.3467, 0], ["F", "8h", 0.0479, 0.8236, 0], ["F", "8h", 0.1353, 0.5682, 0], ["F", "8h", 0.2222, 0.7432, 0], ["F", "8h", 0.3762, 0.5618, 0], ["F", "16i", 0.0942, 0.6976, 0.2126]]}}, "notes_on_the_results": {"notes": ["Relaxed K₃AlF₆: space group I4/m, 50 atoms in the primitive cell, 17.14 Å³ per atom, 2.50 g/cm³", "Neighbours: K1 has 6 F (4 at 2.57 and 2 at 2.61 Å) [KF₆ octahedron]. K2 has 12 F (4 at 3.03, 4 at 3.10 and 4 at 3.22 Å) [distorted KF₁₂ cuboctahedron]. K3 has 7 F at 2.61 to 2.96 Å [distorted KF₇ pentagonal bipyramid]. K4 has 11 F at 2.81 to 3.38 Å. Al1 and Al2 have 6 F at 1.83 to 1.88 Å [AlF₆ octahedron]. F1 and F4 have 1 Al at 1.83 to 1.84 Å and 5 K (1 at 2.61 and 4 at 3.08 to 3.36 Å). F2 has 1 Al at 1.87 Å and 5 K (1 at 2.94, 2 at 2.98 and 2 at 3.03 Å). F3 and F5 have 1 Al at 1.84 to 1.87 Å and 5 K (3 at 2.57 to 2.86 and 2 at 3.35 to 3.38 Å). F6 has 1 Al at 1.88 Å and 4 K (2 at 2.81, 1 at 2.84 and 1 at 2.96 Å). F7 has 1 Al at 1.87 Å and 5 K (1 at 2.63 and 4 at 2.99 to 3.22 Å). The shortest K–Al distance is 3.61 Å and K–K 3.66 Å.", "Formation energy: −3.051 eV per atom, from bcc K (space group Im-3m), fcc Al (space group Fm-3m) and F₂ molecules.", "Magnetism: no moments survive from a start with parallel spins.", "Band gap (revPBE): 6.31 eV, direct, at Γ."]}, "run_times": {"this_calculation": ["The learned potential PET-MAD, first guess at the structure, which DFT may not use (50 atoms): 13 s on 4 vCPUs (Intel Xeon).", "revPBE single point, 2 runs (50 atoms): 12 s (3×3×3 k-mesh, spin-polarised) and 14 s (45 k-points) on 16 vCPUs (AMD EPYC).", "revPBE relaxation (50 atoms, 3×3×3 k-mesh, 7 steps): 15 s on 16 vCPUs (Intel Xeon).", "revPBE single point with band energies, 2 runs (50 atoms, 3×3×3 k-mesh): 9 s (bands at 3 k-points) and 23 s (bands at 38 k-points) on 16 vCPUs (AMD EPYC).", "Together these used 20 vCPU-minutes."]}}